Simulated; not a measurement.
{"formula": "Ba2ZnRuO6", "space_group": "Fm-3m", "property": "Bader charges", "method": {"name": "r²SCAN, with Bader's analysis of the density", "program": "our DFT code", "known_error": "In our tests on over 100 crystals, our DFT code's and VASP's mean charges of an element differed by 0.01 e in the median, and by about 0.3 e at most, in perchlorates, where our DFT code's match a calculation with all the electrons."}, "notes": ["A Bader charge is not an oxidation state: in a salt it's usually smaller, and in an alloy it also counts how the atoms share the space.", "Our own script averages the atoms' charges, and gives any maximum of the density on a bond between two like atoms of a non-metal or metalloid to those atoms.", "Electrons between the atoms, as in an electride, count as an atom's unless the density has a maximum there.", "The remaining notes are on the crystal's structure and ground state.", "Without a U, r²SCAN can turn an insulating oxide or halide with moments into a metal.", "r²SCAN can give a metal moments that are too large, or that the real one lacks, and can choose the wrong order."], "caution": "The crystal's structure or ground state is in some doubt; see the notes after the results.", "structure": {"cell": {"a": 8.068}, "sites": [["Ba", "8c", 0.25, 0.25, 0.25], ["Zn", "4a", 0, 0, 0], ["Ru", "4b", 0.5, 0.5, 0.5], ["O", "24e", 0.261, 0, 0]], "relaxed_in": "r²SCAN", "starting_structure": "a calculated one from the Alexandria database"}, "values": {"mean_charges_e": {"Ba": 1.6, "Zn": 1.42, "Ru": 2.19, "O": -1.14}, "mean_basin_volumes_Å3": {"Ba": 20.9, "Zn": 8.5, "Ru": 9.2, "O": 12.0}}, "ground_state": {"method": "r²SCAN", "program": "our DFT code", "energy_above_hull_meV_per_atom": 12, "magnetic_order": "ferromagnetic"}, "notes_on_the_results": {"notes": ["The remaining notes are on the crystal's structure and ground state.", "The Ru ions lie on a symmetry axis and, by a rough count from the net moment, may have their d level partly filled. Uniform strains that split it led to no clearly lower state, but no run started from a Jahn–Teller distortion that alternates from ion to ion. So r²SCAN could have missed a gap that needs such a distortion, or an order of the orbitals or charges.", "The ground state leaves out spin–orbit coupling, which is strong on Ru, and can change or remove the moments, and with them the order and any gap."]}, "run_times": {"this_property": ["Our DFT code, r²SCAN single point with Bader charges (10 atoms, 864 k-points, spin-polarised): 29 s on 4 vCPUs (AMD EPYC)."]}}